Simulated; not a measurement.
{"series": "Ions by the loss of Cl from GeMe₃₋ₙClₙ, in the gas", "what_changes": "the number of Me ligands that Cl replaces, n", "about": "These values are gathered from the members' own records, and the series may have further members that aren't given here. A pair of members is compared in the methods that have both. The methods disagree on it if two put it in opposite orders, each by more than any stated margin, and it's otherwise too close to tell if one is within that margin. Signs are counted likewise. A percentage is null where the mean size is within the margin. Agreement between methods doesn't show that they're right.", "quantities": [{"quantity": "the threshold at 0 K of dissociative attachment, with the electron on what is lost, in eV", "methods_and_checks": ["A threshold is the least energy that an electron has to bring for the parts at rest, with no barrier or resonance calculated, and a negative one means that the step gives out energy. Single points in PySCF, in a triple-zeta basis with diffuse functions (quadruple zeta for CCSD(T)), on ωB97X-D3(BJ) structures, with a shared spin–orbit shift and, unless the value is vertical, zero-point energy. A member may never have been made. Each ion has the lowest form that any start reached. Other isomers weren't searched for, and may lie lower. Thresholds of attachment aren't checked against measurements."], "members": [{"member": "e⁻ + GeMe2Cl → GeMe2 + Cl⁻", "note": "GeMe2 keeps 1 imaginary mode, of up to 65i cm⁻¹, which pushing the atoms that way didn't remove.", "ωB97M-V": -0.48, "PBE0-D3(BJ)": -0.26, "r²SCAN-D4": -0.21, "B2GP-PLYP-D3(BJ)": -0.36, "CCSD(T)": -0.43}, {"member": "e⁻ + GeMeCl2 → GeMeCl + Cl⁻", "ωB97M-V": -1.02, "PBE0-D3(BJ)": -0.8, "r²SCAN-D4": -0.74, "B2GP-PLYP-D3(BJ)": -0.9, "CCSD(T)": -0.97}, {"member": "e⁻ + GeCl3 → GeCl2 + Cl⁻", "ωB97M-V": -1.7, "PBE0-D3(BJ)": -1.49, "r²SCAN-D4": -1.45, "B2GP-PLYP-D3(BJ)": -1.6, "CCSD(T)": -1.64}], "agreement": {"margin": 0.05, "all methods": {"on_each_member's_sign": {"agree": 3, "disagree": 0}, "on_each_pair's_order": {"agree": 3, "disagree": 0}}, "PBE0-D3(BJ) against ωB97M-V": {"on_each_member's_sign": {"agree": 3, "disagree": 0}, "on_each_pair's_order": {"agree": 3, "disagree": 0}, "mean_difference": 0.217, "mean_absolute_difference_as_percent_of_the_mean_size": 20.3, "mean_absolute_difference_in_changes_between_members_as_percent_of_their_mean_size": 0.8}, "r²SCAN-D4 against ωB97M-V": {"on_each_member's_sign": {"agree": 3, "disagree": 0}, "on_each_pair's_order": {"agree": 3, "disagree": 0}, "mean_difference": 0.267, "mean_absolute_difference_as_percent_of_the_mean_size": 25.0, "mean_absolute_difference_in_changes_between_members_as_percent_of_their_mean_size": 2.5}, "B2GP-PLYP-D3(BJ) against ωB97M-V": {"on_each_member's_sign": {"agree": 3, "disagree": 0}, "on_each_pair's_order": {"agree": 3, "disagree": 0}, "mean_difference": 0.113, "mean_absolute_difference_as_percent_of_the_mean_size": 10.6, "mean_absolute_difference_in_changes_between_members_as_percent_of_their_mean_size": 1.6}, "CCSD(T) against ωB97M-V": {"on_each_member's_sign": {"agree": 3, "disagree": 0}, "on_each_pair's_order": {"agree": 3, "disagree": 0}, "mean_difference": 0.0533, "mean_absolute_difference_as_percent_of_the_mean_size": 5.0, "mean_absolute_difference_in_changes_between_members_as_percent_of_their_mean_size": 0.8}}}, {"quantity": "the threshold at 0 K of dissociative ionisation, in eV", "methods_and_checks": ["A threshold is the least energy that an electron has to bring for the parts at rest, with no barrier or resonance calculated, and a negative one means that the step gives out energy. Single points in PySCF, in a triple-zeta basis with diffuse functions (quadruple zeta for CCSD(T)), on ωB97X-D3(BJ) structures, with a shared spin–orbit shift and, unless the value is vertical, zero-point energy. A member may never have been made. Each ion has the lowest form that any start reached. Other isomers weren't searched for, and may lie lower. The check that follows covers only the members that are marked as within it. On 16 measured thresholds of dissociative ionisation (of halomethanes, three hydrides and three carbonyls), ωB97M-V is off by a mean of 0.25 eV (2.1%), which passes the limit of 3% that was set beforehand, as do its trends."], "members": [{"member": "e⁻ + GeMe2Cl → GeMe2⁺ + Cl + 2 e⁻", "ωB97M-V": 10.94, "PBE0-D3(BJ)": 10.99, "r²SCAN-D4": 11.09, "B2GP-PLYP-D3(BJ)": 10.95, "CCSD(T)": 11.05}, {"member": "e⁻ + GeMeCl2 → GeMeCl⁺ + Cl + 2 e⁻", "ωB97M-V": 11.35, "PBE0-D3(BJ)": 11.4, "r²SCAN-D4": 11.46, "B2GP-PLYP-D3(BJ)": 11.35, "CCSD(T)": 11.42}, {"member": "e⁻ + GeCl3 → GeCl2⁺ + Cl + 2 e⁻", "ωB97M-V": 12.02, "PBE0-D3(BJ)": 12.06, "r²SCAN-D4": 12.12, "B2GP-PLYP-D3(BJ)": 11.99, "CCSD(T)": 12.04}], "agreement": {"margin": 0.05, "all methods": {"on_each_member's_sign": {"agree": 3, "disagree": 0}, "on_each_pair's_order": {"agree": 3, "disagree": 0}}, "PBE0-D3(BJ) against ωB97M-V": {"on_each_member's_sign": {"agree": 3, "disagree": 0}, "on_each_pair's_order": {"agree": 3, "disagree": 0}, "mean_difference": 0.0467, "mean_absolute_difference_as_percent_of_the_mean_size": 0.4, "mean_absolute_difference_in_changes_between_members_as_percent_of_their_mean_size": 0.9}, "r²SCAN-D4 against ωB97M-V": {"on_each_member's_sign": {"agree": 3, "disagree": 0}, "on_each_pair's_order": {"agree": 3, "disagree": 0}, "mean_difference": 0.12, "mean_absolute_difference_as_percent_of_the_mean_size": 1.0, "mean_absolute_difference_in_changes_between_members_as_percent_of_their_mean_size": 4.6}, "B2GP-PLYP-D3(BJ) against ωB97M-V": {"on_each_member's_sign": {"agree": 3, "disagree": 0}, "on_each_pair's_order": {"agree": 3, "disagree": 0}, "mean_difference": -0.00667, "mean_absolute_difference_as_percent_of_the_mean_size": 0.1, "mean_absolute_difference_in_changes_between_members_as_percent_of_their_mean_size": 3.7}, "CCSD(T) against ωB97M-V": {"on_each_member's_sign": {"agree": 3, "disagree": 0}, "on_each_pair's_order": {"agree": 3, "disagree": 0}, "mean_difference": 0.0667, "mean_absolute_difference_as_percent_of_the_mean_size": 0.6, "mean_absolute_difference_in_changes_between_members_as_percent_of_their_mean_size": 8.3}}}, {"quantity": "the threshold at 0 K of dissociative attachment, with the electron on what remains, in eV", "methods_and_checks": ["A threshold is the least energy that an electron has to bring for the parts at rest, with no barrier or resonance calculated, and a negative one means that the step gives out energy. Single points in PySCF, in a triple-zeta basis with diffuse functions (quadruple zeta for CCSD(T)), on ωB97X-D3(BJ) structures, with a shared spin–orbit shift and, unless the value is vertical, zero-point energy. A member may never have been made. Each ion has the lowest form that any start reached. Other isomers weren't searched for, and may lie lower. Thresholds of attachment aren't checked against measurements."], "members": [{"member": "e⁻ + GeMe2Cl → GeMe2⁻ + Cl", "ωB97M-V": 2.64, "PBE0-D3(BJ)": 2.68, "r²SCAN-D4": 2.67, "B2GP-PLYP-D3(BJ)": 2.65, "CCSD(T)": 2.55}, {"member": "e⁻ + GeMeCl2 → GeMeCl⁻ + Cl", "ωB97M-V": 1.6, "PBE0-D3(BJ)": 1.68, "r²SCAN-D4": 1.71, "B2GP-PLYP-D3(BJ)": 1.63, "CCSD(T)": 1.55}, {"member": "e⁻ + GeCl3 → GeCl2⁻ + Cl", "ωB97M-V": 0.47, "PBE0-D3(BJ)": 0.55, "r²SCAN-D4": 0.6, "B2GP-PLYP-D3(BJ)": 0.49, "CCSD(T)": 0.45}], "agreement": {"margin": 0.05, "all methods": {"on_each_member's_sign": {"agree": 3, "disagree": 0}, "on_each_pair's_order": {"agree": 3, "disagree": 0}}, "PBE0-D3(BJ) against ωB97M-V": {"on_each_member's_sign": {"agree": 3, "disagree": 0}, "on_each_pair's_order": {"agree": 3, "disagree": 0}, "mean_difference": 0.0667, "mean_absolute_difference_as_percent_of_the_mean_size": 4.2, "mean_absolute_difference_in_changes_between_members_as_percent_of_their_mean_size": 1.8}, "r²SCAN-D4 against ωB97M-V": {"on_each_member's_sign": {"agree": 3, "disagree": 0}, "on_each_pair's_order": {"agree": 3, "disagree": 0}, "mean_difference": 0.09, "mean_absolute_difference_as_percent_of_the_mean_size": 5.7, "mean_absolute_difference_in_changes_between_members_as_percent_of_their_mean_size": 4.6}, "B2GP-PLYP-D3(BJ) against ωB97M-V": {"on_each_member's_sign": {"agree": 3, "disagree": 0}, "on_each_pair's_order": {"agree": 3, "disagree": 0}, "mean_difference": 0.02, "mean_absolute_difference_as_percent_of_the_mean_size": 1.3, "mean_absolute_difference_in_changes_between_members_as_percent_of_their_mean_size": 0.9}, "CCSD(T) against ωB97M-V": {"on_each_member's_sign": {"agree": 3, "disagree": 0}, "on_each_pair's_order": {"agree": 3, "disagree": 0}, "mean_difference": -0.0533, "mean_absolute_difference_as_percent_of_the_mean_size": 3.4, "mean_absolute_difference_in_changes_between_members_as_percent_of_their_mean_size": 3.2}}}]}